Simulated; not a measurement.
{"stack_from_the_bottom_up": "Rh(111) | about 3 Si atoms per nm² | Rh(111)", "subject": "The electrical resistance and the adhesion of a join that holds foreign atoms, such as an etch, a precursor or the air leaves, as at the floor of a via in a chip's wiring.", "series": ["Conductors on both sides of about 3 Si atoms per nm² (what changes is the conductor)", "Si between two crystals of Rh(111) (what changes is its amount)", "About 3 foreign atoms per nm² between two crystals of Rh(111) (what changes is their element)"], "method": {"structure": "Plane-wave PAW r²SCAN in our DFT code, at 0 K, with a smooth cutoff centred on 450 eV and no spin–orbit coupling. The slab has 90 atoms and 56 Å², with vacuum beyond it and a dipole correction. Its crystals share one plane lattice, at which each bulk was relaxed along the normal. Each lead's outer planes keep that bulk's spacing, and the upper ones move as one block. The rest was relaxed with 16 k-points in the plane and 0.2 eV of Gaussian smearing, without spin.", "search": "The learned potentials PET-MAD-XS and PET-MAD proposed forms, in 1,845 relaxations and short anneals. Those varied each crystal's translation and twin, the foreign atoms' places, and the number of each lead's atoms at its face (by whole formula units), which come from or go to its bulk. The first, independent searches ended 0.00, 0.01, 0.01 and 0.02 J/m² over PET-MAD's lowest, and others went on from their forms, so a lower one may well exist. r²SCAN relaxed 14 forms, and the lowest that kept both leads' crystals whole is given, whose start PET-MAD had put 0.02 J/m² over its own. The faces, their orientation and the repeat were chosen, and the foreign atoms were kept at the join and from forming a gas's molecules, so their loss wasn't tried.", "resistance": "Landauer transmission at zero bias between two semi-infinite perfect crystals, from plane-wave PAW DFT in our DFT code, in r²SCAN, PBEsol and LAK (the meta-GGA of Lebeda, Aschebrock and Kümmel), all on one structure. The junction's potential comes from a slab of 180 atoms, with about 15 Å or more of each crystal, k-points that span 38 Å or more, a Gaussian smearing of 0.1 eV and no search for lower electronic states. Each crystal's potential comes from a bulk run of its own. The plane waves fade out smoothly around 450 eV in r²SCAN, 360 eV in PBEsol and 570 eV in LAK. The conductance per area, G, is averaged over the electrons' energies at 300 K, with the atoms at rest, and is summed over 100 inequivalent k-points in r²SCAN, on a fixed mesh of 14×14. With G₁ and G₂ the perfect crystals' ballistic conductances, the specific resistance is 1/G − (1/G₁ + 1/G₂)/2, a formula that takes the arriving electrons' directions to be randomised. 1 fΩ m² is 10⁻¹⁵ Ω m².", "adhesion": "The work of separation is the least that was found for a cut at the join, with the foreign atoms free to take any place on either face, so a fast crack may need more. The leads' atoms only relax after each such move, though that can rebuild a face. None comes from or goes to the bulk on parting, so the faces keep any vacancies of the join. The potentials relaxed 693 partings, and r²SCAN their best 6. Those came from two independent searches, whose works agreed within 0.01 J/m². They tried other places for the foreign atoms only in cuts that ran among them or within about a plane of the nearest, though then from any depth, and only relaxed the other cuts. Each half keeps the stack's plane lattice, and was shaken and relaxed by r²SCAN, with no other search for reconstructions. The energies are single points with 28 k-points and 0.15 eV of smearing, extrapolated to none, each with a search for lower electronic states, which tries other magnetic orders in r²SCAN only. PBEsol and RPBE use r²SCAN's structures, scaled evenly to their own mean volume of the two leads."}, "checks_and_errors": {"resistance": "This method missed its lab check. On sharp joins of 27 pairs of elemental metals, the main method differed from the resistances measured in cold, mostly sputtered multilayers by a factor of 1.8 on average, with 16 too high, and several off by over threefold. A magnet counted by a quarter of the sum of its two spins' resistances. Without the 4 pairs that mix most in those samples the mean factor was 1.6. Where two pairs' measurements differ by over 75%, it ordered them rightly 83% of the time. Through a layer of h-BN it was many orders of magnitude under the one measurement, whose transferred sheet may not have been in clean contact. We found no usable measurement for a conducting liner, a residue or a compound's join. As a second code, SIESTA with TBtrans repeated 88 of our smaller junctions in PBEsol, on the same structures and by the same formula. Of those, 53 had a liner or residue, and 81 were drawn at random. It gave no result on 2 more. It hadn't finished 2 more. Our DFT code's whole resistance differed from SIESTA's by a median 1.9%, and by at most 17%.", "adhesion": "Works of adhesion missed our lab check, on 12 similar pairs, nearly all with Cu. Clean cells at 0 K differed from the measurements, most of which were made hot, by 99% of their size on average (10 too high).", "our_tests_of_these_stacks": "In 12 stacks, longer leads with refined k-points moved the resistance by under 4%, but by 9% through graphene. In eight, denser k-points moved the work by under 1%. The structure is far less sure. Nearly tied forms have differed twofold in resistance. In ten such joins a repeat of 1.6 to 2 times the area, with nearly the same amount, changed the resistance by a median 11% and by up to 33%. It changed the work by a median 11% and by up to 43%, except that the weakest join's doubled. Those changes include any misses of the searches. In 12 drawn at random, a search of twice the effort from another seed ended over 0.01 J/m² lower twice and higher twice, by up to 0.09 J/m² (about 4% of a typical work). ", "limits": "A join with foreign atoms is in the lowest form that was found with the conductors' faces free to rearrange, and not as a process would leave it. Leads of one conductor are aligned or twinned, so their clean join has no ordinary grain boundary and little or no resistance, whereas two conductors' has its own. The repeat is too small for wide islands. Semilocal functionals can make an oxide or a halide conduct too well."}, "layers_in_r²SCAN": {"lower Rh": {"crystal": "fcc", "surface_cells": 9, "principal_strains_in_the_plane_percent": [0.0, 0.0], "strain_along_the_normal_percent": 0.0}, "Si": {"atoms": {"Si": 2}, "atoms_per_nm2": 3.6, "range_of_their_heights_A": 0.0}, "upper Rh": {"crystal": "fcc", "surface_cells": 9, "principal_strains_in_the_plane_percent": [0.0, 0.0], "strain_along_the_normal_percent": 0.0, "least_angle_between_its_closest_rows_and_those_of_the_crystal_below_deg": 0, "orientation": "the lower lead's"}, "the_conductor's_atoms_at_the_join_beyond_two_perfect_faces": -2}, "resistance": {"by_method": {"r²SCAN": {"specific_resistance_fOhm_m2": 0.239, "conductance_per_fOhm_m2": 1.43, "perfect_crystal's_ballistic_conductance_per_fOhm_m2": 2.17, "percent_of_channels_reflected": 34.2, "change_in_the_resistance_on_every_other_k_point_percent": 3.1}, "PBEsol": {"specific_resistance_fOhm_m2": 0.238, "conductance_per_fOhm_m2": 1.429, "perfect_crystal's_ballistic_conductance_per_fOhm_m2": 2.17, "percent_of_channels_reflected": 34.0, "change_in_the_resistance_on_every_other_k_point_percent": 3.7}, "LAK": {"specific_resistance_fOhm_m2": 0.239, "conductance_per_fOhm_m2": 1.449, "perfect_crystal's_ballistic_conductance_per_fOhm_m2": 2.22, "percent_of_channels_reflected": 34.6, "change_in_the_resistance_on_every_other_k_point_percent": 2.2}}, "range_across_methods_as_percent_of_their_mean": 0.4, "what_it_adds_to_a_via_of_10_by_10_nm_in_r²SCAN_ohm": 2.39}, "adhesion": {"the weakest cut": {"work_of_separation_J_m2": {"r²SCAN": 4.18, "PBEsol": 4.55, "RPBE": 3.36}, "Si_atoms_on_each_half": {"lower": 2, "upper": 0}, "outer_layers_of_each_relaxed_half_ending_at_its_face": {"lower": "9 Rh / 7 Rh + 2 Si", "upper": "9 Rh / 9 Rh"}, "work_functions_of_the_parted_faces_in_r²SCAN_eV": {"lower half": 5.05, "upper half": 5.14}}}, "other_low_forms": [{"upper_lead's_orientation": "turned by 180° about the normal from the given form's", "r²SCAN_energy_over_the_given_form_J_m2": 0.067, "r²SCAN_specific_resistance_fOhm_m2": 0.314}, {"upper_lead's_orientation": "turned by 180° about the normal from the given form's", "r²SCAN_energy_over_the_given_form_J_m2": 0.072, "r²SCAN_specific_resistance_fOhm_m2": 0.317}], "with_copper_for_comparison": {"Cu(111) | about 3 Si atoms per nm² | Cu(111)": {"specific_resistance_fOhm_m2": {"r²SCAN": 0.135, "PBEsol": 0.127, "LAK": 0.147}, "work_of_separation_J_m2": {"r²SCAN": 2.9, "PBEsol": 3.07, "RPBE": 2.08}}}, "bonds_and_charges_in_r²SCAN": {"Si": {"its_atoms": {"Si": {"atoms": 2, "mean_bader_charge_e": 0.75, "mean_hirshfeld_moment_muB": 0.0}}, "their_neighbours": {"Si-Si": {"shortest_A": 2.96}, "Si-Rh": {"shortest_A": 2.55, "within_3.04_A": {"for_each_atom": 11.0, "mean_A": 2.63}}}, "the_leads'_atoms_that_it_touches_beyond_that_range": {"Rh": {"atoms": 17, "mean_bader_charge_e": -0.08, "mean_hirshfeld_moment_muB": 0.0}}}, "the leads' deeper relaxed planes": {"lower Rh": {"Rh": {"atoms": 13, "mean_bader_charge_e": -0.01, "mean_hirshfeld_moment_muB": -0.06}}, "upper Rh": {"Rh": {"atoms": 18, "mean_bader_charge_e": 0.0, "mean_hirshfeld_moment_muB": -0.06}}}, "net_bader_charge_e_per_nm2": {"Si": 2.7}}, "notes": ["From the bottom up, the repeat's layers of atoms around the Si are 9 Rh / 7 Rh + 2 Si / 9 Rh, with 2.2 and 2.2 Å between their mean heights. The plane there that the fewest bonds between the leads' atoms cross has 77% as many as in the lower crystal, counting a bond as fading from 2.77 to 3.09 Å.", "r²SCAN found moments of up to 0.4 μB in the stack, 0.4 μB in the lower half and 0.4 μB in the upper half, counting the slab's far faces. The other methods' single points lost them, so those moments may be an artefact of r²SCAN."], "structure": {"about": "The relaxed slab. Its first 18 atoms and its next 18 are perfect crystal, which the lower and the upper lead continue.", "cell_A": [[8.0623, 0.0, 0.0], [-4.0312, 6.9822, 0.0], [0.0, 0.0, 33.0]], "atoms_A": [["Rh", 2.687, 3.103, 8.694], ["Rh", 1.344, 5.431, 8.694], ["Rh", 4.031, 0.776, 8.694], ["Rh", 5.375, 3.103, 8.694], ["Rh", 4.031, 5.431, 8.694], ["Rh", 6.719, 0.776, 8.694], ["Rh", 0.0, 3.103, 8.694], ["Rh", -1.344, 5.431, 8.694], ["Rh", 1.344, 0.776, 8.694], ["Rh", 1.344, 3.879, 6.5], ["Rh", 0.0, 6.206, 6.5], ["Rh", 2.687, 1.552, 6.5], ["Rh", 4.031, 3.879, 6.5], ["Rh", 2.687, 6.206, 6.5], ["Rh", 5.375, 1.552, 6.5], ["Rh", -1.344, 3.879, 6.5], ["Rh", -2.687, 6.206, 6.5], ["Rh", 0.0, 1.552, 6.5], ["Rh", -1.378, 6.965, 24.005], ["Rh", 1.31, 2.311, 24.005], ["Rh", -0.034, 4.638, 24.005], ["Rh", 1.31, 6.965, 24.005], ["Rh", 3.997, 2.311, 24.005], ["Rh", 2.654, 4.638, 24.005], ["Rh", 3.997, 6.965, 24.005], ["Rh", 6.685, 2.311, 24.005], ["Rh", 5.341, 4.638, 24.005], ["Rh", -0.034, 6.19, 26.2], ["Rh", 2.654, 1.535, 26.2], ["Rh", 1.31, 3.862, 26.2], ["Rh", 2.654, 6.19, 26.2], ["Rh", 5.341, 1.535, 26.2], ["Rh", 3.997, 3.862, 26.2], ["Rh", -2.721, 6.19, 26.2], ["Rh", -0.034, 1.535, 26.2], ["Rh", -1.378, 3.862, 26.2], ["Rh", 6.706, 0.784, 15.254], ["Rh", 4.032, 5.418, 15.253], ["Rh", 1.326, 0.766, 15.252], ["Rh", 2.655, 3.096, 15.251], ["Rh", 1.138, 5.312, 15.247], ["Rh", 4.009, 0.749, 15.251], ["Rh", 5.555, 3.208, 15.259], ["Rh", 5.385, 1.562, 13.087], ["Rh", 4.046, 3.882, 13.087], ["Rh", 2.676, 6.2, 13.089], ["Rh", -0.008, 1.56, 13.087], ["Rh", -1.312, 3.896, 13.078], ["Rh", -2.684, 6.195, 13.087], ["Rh", 2.695, 1.555, 13.061], ["Rh", 1.343, 3.866, 13.057], ["Rh", -0.011, 6.211, 13.057], ["Rh", 4.035, 2.329, 10.872], ["Rh", 2.691, 4.657, 10.863], ["Rh", 5.379, 0.002, 10.862], ["Rh", -1.34, 2.33, 10.86], ["Rh", -2.683, 4.656, 10.861], ["Rh", -0.003, -0.002, 10.854], ["Rh", 1.339, 2.322, 10.862], ["Rh", 0.003, 4.656, 10.858], ["Rh", 2.681, -0.002, 10.862], ["Rh", 6.697, 2.304, 17.452], ["Rh", 5.341, 4.651, 17.452], ["Rh", 3.991, 6.962, 17.446], ["Rh", 1.304, 2.322, 17.417], ["Rh", -0.067, 4.619, 17.424], ["Rh", -1.371, 6.955, 17.418], ["Rh", 4.01, 2.318, 17.413], ["Rh", 2.639, 4.635, 17.418], ["Rh", 1.301, 6.954, 17.419], ["Rh", -0.024, 1.536, 19.635], ["Rh", -1.38, 3.861, 19.641], ["Rh", -2.715, 6.196, 19.635], ["Rh", 2.659, 1.536, 19.64], ["Rh", 1.306, 3.859, 19.634], ["Rh", -0.039, 6.186, 19.633], ["Rh", 5.336, 1.531, 19.631], ["Rh", 3.993, 3.858, 19.631], ["Rh", 2.648, 6.186, 19.622], ["Rh", 1.311, 0.76, 21.842], ["Rh", -0.036, 3.086, 21.838], ["Rh", -1.379, 5.413, 21.838], ["Rh", 4.002, 0.756, 21.824], ["Rh", 2.652, 3.092, 21.823], ["Rh", 1.311, 5.415, 21.84], ["Rh", 6.688, 0.759, 21.838], ["Rh", 5.338, 3.085, 21.841], ["Rh", 3.998, 5.417, 21.838], ["Si", -1.426, 5.543, 15.249], ["Si", 0.054, 2.976, 15.25]]}, "run_times": ["r²SCAN relaxation of a bulk crystal, in our DFT code (1 atoms): 4 s on 8 vCPUs (AMD EPYC).", "r²SCAN relaxation of the bulk crystals on their common plane lattice, in our DFT code (1 atoms): 7 s on 8 vCPUs (AMD EPYC).", "search for the stack's forms with the learned potentials PET-MAD-XS and PET-MAD, 7 runs (90 atoms): 771 to 2,286 s each on 16 vCPUs (AMD EPYC, Intel Xeon).", "r²SCAN relaxation of the stack, in our DFT code, 14 runs (89 to 91 atoms): 373 to 1,514 s each on 16 vCPUs (AMD EPYC, Intel Xeon).", "r²SCAN single point of a strained bulk crystal, in our DFT code (1 atoms): 16 s on 8 vCPUs (AMD EPYC).", "r²SCAN single point, in our DFT code, 5 runs (45 to 90 atoms): 1,027 to 7,712 s each on 16 vCPUs (AMD EPYC, Intel Xeon).", "search for the weakest cut with the learned potentials PET-MAD-XS and PET-MAD, 2 runs (90 atoms): 103 to 160 s each on 16 vCPUs (Intel Xeon).", "r²SCAN relaxation of one of the parted halves, in our DFT code, 12 runs (36 to 54 atoms): 125 to 298 s each on 16 vCPUs (Intel Xeon, Intel Xeon Platinum 8259CL).", "PBEsol relaxation of a bulk crystal, in our DFT code (1 atoms): 9 s on 8 vCPUs (AMD EPYC).", "PBEsol single point, in our DFT code, 2 runs (45 atoms): 268 to 484 s each on 16 vCPUs (Intel Xeon).", "RPBE relaxation of a bulk crystal, in our DFT code (1 atoms): 6 s on 8 vCPUs (AMD EPYC).", "RPBE single point, in our DFT code, 2 runs (45 atoms): 285 to 376 s each on 16 vCPUs (Intel Xeon).", "PBEsol single point, in our DFT code (90 atoms): 18 s on one H100.", "RPBE single point, in our DFT code (90 atoms): 34 s on one H100.", "r²SCAN transmission in our DFT code, 3 runs (180 atoms): 84 to 97 s each on one H100.", "PBEsol transmission in our DFT code (180 atoms): 94 s on one H100.", "LAK transmission in our DFT code (180 atoms): 116 s on one H100."]}